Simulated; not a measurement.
{"formula": "TbPS", "space_group": "Pnma", "property": "orbital make-up of the electronic states", "method": {"name": "r²SCAN, with Löwdin's projections of the states", "program": "our DFT code", "known_error": "In our tests on 61 crystals, our DFT code and VASP agreed within 0.05 eV on a centre and 1 point on a share nine times in ten, but another choice of orbitals often changes a share by 10 to 60% of itself, and typically moves a centre by 0.1 eV, or by 0.3 for an early metal's d and 0.7 for a metal's p."}, "notes": ["Our DFT code projects the states on free atoms' orbitals, made orthogonal by Löwdin's method, and our own script averages over energy, so counts and shares are approximate.", "A shell's centre is the mean energy of the middle 80% of its filled states, over all its element's atoms, and its marks are the means around their 10% and 90% points. Its count includes its share of the bonds, so a formally empty shell has one too.", "Energies are from the valence-band top, and states are counted down to −17 eV. A shell may have gaps between its marks, so its centre is a mean and needn't be a level. Weight in a distant band can pull a mark far out, and the centre too.", "The shares of the highest filled and the lowest empty state are means over any states that are degenerate with them. Those within 0.3 eV can differ, since a flatter band nearby can outweigh that state.", "The rest of the states lies in shells that aren't named, such as most elements' outer s, or in no orbital, as between the atoms. Most metals' empty p shells aren't projected on, so their neighbours' counts and shares take in part of that weight.", "The d shell of Tb is wide enough to take in part of the neighbours' states, so its weight in the filled states can be too high.", "The remaining notes are on the crystal's structure and ground state.", "Tb is calculated as trivalent, with its 4f electrons held in the core, so their moment and levels are left out. Its PAW file is pslibrary's, regenerated with an added f projector that was set by agreement with VASP."], "structure": {"cell": {"a": 5.392, "b": 5.349, "c": 16.757}, "sites": [["Tb", "4c", 0.0136, 0.25, 0.1469], ["Tb", "4c", 0.4848, 0.25, 0.862], ["P", "8d", 0.2037, 0.539, 0.9973], ["S", "4c", 0.01, 0.25, 0.3162], ["S", "4c", 0.4861, 0.25, 0.689]], "relaxed_in": "r²SCAN", "starting_structure": "a calculated one from the Materials Project"}, "values": {"filled_shells": {"Tb 5d": {"electrons_per_atom": 2.0, "centre_eV": null, "lower_mark_eV": null, "upper_mark_eV": -0.9}, "P 3p": {"electrons_per_atom": 3.5, "centre_eV": null, "lower_mark_eV": null, "upper_mark_eV": -0.8}, "S 3p": {"electrons_per_atom": 4.7, "centre_eV": -2.79, "lower_mark_eV": -4.4, "upper_mark_eV": -1.3}}, "shares_within_0.3_eV_of_the_valence_band_top_percent": {"P 3p": 50, "Tb 5d": 32, "S 3p": 15, "the rest": 3}, "shares_within_0.3_eV_of_the_conduction_band_bottom_percent": {"P 3p": 53, "Tb 5d": 25, "S 3p": 4, "the rest": 19}, "shares_of_the_highest_filled_state_percent": {"P 3p": 48, "Tb 5d": 35, "S 3p": 15, "the rest": 2}, "shares_of_the_lowest_empty_state_percent": {"P 3p": 58, "Tb 5d": 18, "S 3p": 4, "the rest": 21}}, "ground_state": {"method": "r²SCAN", "program": "our DFT code", "energy_above_hull_meV_per_atom": 0, "magnetic_order_without_4f_moments": "none"}, "notes_on_the_results": {"notes": ["Part of Tb 5d lies far down, among the s bands, which pull its lower mark down to −11.7 eV, and can pull its centre too, which comes out at −3.78 eV, so neither is given as a value.", "Part of P 3p lies far down, among the s bands, which pull its lower mark down to −8.4 eV, and can pull its centre too, which comes out at −3.42 eV, so neither is given as a value.", "The remaining notes are on the crystal's structure and ground state.", "At its size, the gap in r²SCAN is typically 20 to 40% too narrow, by our tests, and can be under half the real one."]}, "run_times": {"this_property": ["Our DFT code, r²SCAN single point with density of states (24 atoms, 108 k-points, 484-point k-mesh for the density of states): 60 s on 16 vCPUs (AMD EPYC)."]}}